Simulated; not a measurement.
{"material": "amorphous Si₅₇P₁₆Ti₁₅La₁₂ oxide", "family": "silicate glasses and oxynitrides", "design": {"base": "Si", "second": "Ti", "second_percent": 15, "third": "P", "third_percent": 16, "fourth": "La", "fourth_percent": 12, "nitrogen": 0}, "nominal_atomic_percent": {"La": 3.97, "O": 66.89, "P": 5.3, "Si": 18.87, "Ti": 4.97}, "method": "One cell of this glass, which learned potentials quenched from the melt and DFT then relaxed. One cell's values scatter about the glass's. Springs kept the hot anions from pairing. So fast a quench leaves more disorder than a real glass has, and the composition may really crystallise or unmix. VASP then calculated the cells in r²SCAN+rVV10 at one k-point, without spin. A cell counts as relaxed if no force is over 0.15 eV/Å. A learned potential proposes how the ions follow a strain or a field, and directions in which it slides are pinned. That can leave one cell's modulus a fifth too high. The moduli are Voigt's averages, an upper bound. Neighbours are counted within 1.32 times the cation's usual distance to its three nearest anions, and their means are over the cations. The mean bond length averages each kind of bond's median. The formation energy is from the elements' crystals and molecules, whose runs had their own cutoff and k-meshes, with no correction. The electrons' responses are plain r²SCAN's. The spectrum is of independent electrons on a finer mesh, with the empty bands raised by HSE06's shift. Tauc's line is fitted where α is 30,000 to 200,000 per cm, and no gap is given where it ends well below the cells' lowest transitions. The index is at 633 nm, from ε∞ in a finite field, with that spectrum's dispersion.", "check_against_measurements": {"summary": "Against measurements on dense films and bulk glasses of oxides and oxynitrides, this method's mean error, and its root-mean-square error in a change, were: density 1% low and 5% (45 cases); Young's modulus 18% low and 21% (29 cases); index 1% high and 3% (34 cases); dielectric constant κ 3% low and 37% (76 cases); Tauc gap 13% low and 23% (31 cases, and 1 with no value). Over amorphous materials of all sorts, they were 1% high and 2% for 50 bond lengths, and 1% high and 13% for 53 coordination numbers. No formation energy or thermal conductivity was compared.", "properties": {"density": {"bar": "met", "least_change_taken_as_resolved": "12%"}, "Young's modulus": {"bar": "missed, with an error in a change of 21% (23% among films), against a bar of 11% and 64% for predicting no change", "least_change_taken_as_resolved": "26%"}, "refractive index": {"bar": "missed, with an error in a change of 4.1% among films, against a bar of 3.5% and 19% for predicting no change", "least_change_taken_as_resolved": "7%"}, "dielectric constant κ": {"bar": "missed, with an error in a change of 37% (45% among films), against a bar of 15% and 90% for predicting no change", "least_change_taken_as_resolved": "57%"}, "Tauc gap": {"bar": "missed, with an error in a change of 23%, against a bar of 9% and 39% for predicting no change", "least_change_taken_as_resolved": "26%"}, "mean bond length": {"bar": "missed, with an error in a change of 2.7% among films, against a bar of 2% and 22% for predicting no change", "least_change_taken_as_resolved": "4%"}, "mean coordination number": {"bar": "missed, with an error in a change of 13% (15% among films), against a bar of 10% and 69% for predicting no change", "least_change_taken_as_resolved": "17%"}}}, "atoms_in_the_cell": {"La": 5, "O": 68, "P": 5, "Si": 19, "Ti": 5}, "density_g_per_cm3": 3.002, "youngs_modulus_gpa": 58.393, "mean_coordination": 4.471, "mean_bond_length_angstrom": 1.839, "formation_energy_ev_per_atom": -3.039, "static_dielectric_constant": 7.346, "refractive_index": 1.64, "tauc_gap_ev": 4.805, "bulk_modulus_gpa": 41.199, "shear_modulus_gpa": 23.103, "electronic_dielectric_constant": 2.636, "hse06_gap_between_levels_at_gamma_ev": 4.491, "failures": [], "structure_from_the_learned_potential": {"cubic_cell_side_angstrom": 11.395, "positions_angstrom": {"La": [[6.77, 7.951, 5.308], [1.036, 10.164, 3.553], [10.235, 6.601, 10.67], [10.518, 5.713, 6.616], [8.088, 1.001, 5.623]], "O": [[3.735, 6.994, 5.624], [5.672, 5.608, 2.064], [5.63, 9.781, 4.554], [8.824, 7.126, 1.168], [6.01, 1.189, 0.697], [1.685, 8.698, 7.615], [10.899, 1.735, 9.264], [3.518, 0.903, 0.778], [1.507, 10.829, 6.158], [10.495, 4.435, 10.945], [7.329, 3.9, 7.237], [10.323, 10.642, 2.063], [6.746, 4.786, 9.477], [7.46, 4.05, 3.208], [10.564, 1.676, 0.601], [4.716, 7.307, 9.705], [7.496, 0.862, 9.931], [4.596, 7.646, 3.206], [8.903, 5.507, 8.472], [2.22, 7.894, 10.131], [5.201, 10.496, 2.148], [9.017, 4.692, 5.091], [5.63, 2.836, 5.441], [10.21, 8.497, 3.406], [11.381, 6.171, 4.195], [10.915, 3.76, 7.489], [10.712, 9.575, 6.761], [1.337, 1.316, 4.475], [1.487, 10.785, 1.487], [2.669, 6.36, 8.031], [3.374, 10.798, 3.844], [9.206, 2.465, 3.92], [7.494, 7.549, 9.47], [8.688, 3.103, 9.133], [7.93, 9.35, 2.411], [9.027, 7.738, 6.612], [9.07, 10.783, 4.332], [9.764, 4.73, 2.695], [8.157, 2.814, 0.223], [5.889, 5.492, 4.732], [9.279, 9.203, 8.731], [6.474, 0.733, 7.633], [6.765, 10.054, 9.045], [8.138, 10.001, 6.635], [6.229, 7.931, 1.034], [1.696, 5.321, 5.846], [8.201, 9.223, 11.206], [3.488, 1.33, 5.997], [4.1, 4.608, 6.802], [1.462, 0.944, 10.74], [1.146, 1.805, 7.162], [4.131, 9.551, 11.113], [5.423, 0.766, 4.092], [7.643, 6.778, 3.527], [2.081, 8.324, 4.065], [10.571, 10.878, 10.79], [6.114, 6.415, 7.197], [1.097, 3.803, 3.743], [5.078, 0.278, 9.778], [0.163, 6.898, 8.733], [8.396, 0.277, 0.864], [0.671, 10.84, 8.695], [3.794, 7.107, 0.731], [1.565, 2.014, 1.918], [9.931, 1.292, 6.831], [11.332, 6.689, 1.374], [2.668, 5.873, 3.486], [3.492, 2.631, 3.745]], "P": [[9.258, 9.146, 7.139], [4.86, 10.719, 3.62], [6.388, 0.223, 9.026], [8.966, 3.94, 3.754], [7.968, 4.308, 8.594]], "Si": [[9.992, 0.172, 0.775], [10.992, 2.189, 7.607], [5.048, 7.072, 1.735], [7.779, 8.349, 1.159], [7.464, 1.373, 0.134], [9.312, 9.829, 3.107], [3.719, 8.049, 10.78], [1.902, 1.027, 5.997], [1.902, 2.456, 3.412], [1.337, 5.312, 4.211], [3.253, 7.288, 4.067], [1.919, 0.788, 0.894], [4.471, 1.899, 4.82], [3.074, 5.833, 6.577], [0.213, 0.386, 9.916], [7.894, 9.09, 9.643], [6.713, 5.477, 3.304], [0.8, 10.0, 7.359], [1.664, 7.454, 8.672]], "Ti": [[6.128, 6.491, 8.971], [10.217, 6.654, 2.649], [5.817, 4.49, 6.242], [4.8, 11.226, 0.359], [9.797, 2.89, 10.761]]}}, "structure_relaxed_by_dft": {"cubic_cell_side_angstrom": 11.445, "positions_angstrom": {"La": [[6.736, 7.975, 5.362], [1.07, 10.212, 3.546], [10.243, 6.611, 10.708], [10.581, 5.748, 6.64], [8.164, 0.971, 5.668]], "O": [[3.756, 7.018, 5.632], [5.653, 5.646, 2.072], [5.628, 9.821, 4.564], [8.878, 7.143, 1.221], [6.043, 1.172, 0.714], [1.646, 8.744, 7.635], [10.953, 1.76, 9.303], [3.543, 0.915, 0.732], [1.488, 10.889, 6.192], [10.509, 4.448, 10.985], [7.377, 3.899, 7.249], [10.388, 10.689, 2.056], [6.785, 4.793, 9.484], [7.49, 4.134, 3.229], [10.599, 1.686, 0.594], [4.771, 7.374, 9.723], [7.551, 0.853, 10.001], [4.585, 7.701, 3.202], [8.946, 5.51, 8.491], [2.265, 7.967, 10.136], [5.21, 10.549, 2.168], [9.014, 4.879, 5.102], [5.63, 2.846, 5.473], [10.28, 8.526, 3.394], [0.006, 6.176, 4.209], [10.902, 3.751, 7.463], [10.732, 9.628, 6.787], [1.327, 1.335, 4.519], [1.545, 10.753, 1.453], [2.654, 6.413, 8.031], [3.383, 10.855, 3.858], [9.222, 2.59, 4.059], [7.556, 7.564, 9.525], [8.716, 3.115, 9.17], [8.0, 9.41, 2.416], [9.08, 7.758, 6.655], [9.168, 10.828, 4.346], [9.793, 4.784, 2.724], [8.191, 2.817, 0.221], [5.879, 5.493, 4.768], [9.315, 9.24, 8.756], [6.556, 0.702, 7.695], [6.822, 10.093, 9.143], [8.164, 10.014, 6.65], [6.278, 7.973, 1.058], [1.734, 5.31, 5.842], [8.292, 9.219, 11.27], [3.493, 1.317, 6.025], [4.137, 4.652, 6.856], [1.446, 0.913, 10.794], [1.152, 1.824, 7.203], [4.172, 9.607, 11.152], [5.429, 0.759, 4.119], [7.548, 6.876, 3.542], [2.08, 8.367, 4.103], [10.586, 10.941, 10.828], [6.163, 6.437, 7.245], [1.125, 3.812, 3.702], [5.135, 0.284, 9.827], [0.163, 6.937, 8.808], [8.434, 0.28, 0.89], [0.634, 10.893, 8.725], [3.831, 7.171, 0.702], [1.569, 1.914, 1.953], [9.999, 1.23, 6.89], [11.407, 6.716, 1.353], [2.676, 5.912, 3.483], [3.495, 2.613, 3.765]], "P": [[9.29, 9.171, 7.164], [4.869, 10.769, 3.637], [6.449, 0.21, 9.092], [8.98, 4.05, 3.81], [8.01, 4.314, 8.606]], "Si": [[10.031, 0.18, 0.78], [11.035, 2.185, 7.638], [5.064, 7.129, 1.736], [7.834, 8.375, 1.193], [7.496, 1.372, 0.153], [9.388, 9.869, 3.114], [3.761, 8.102, 10.795], [1.898, 1.033, 6.036], [1.903, 2.437, 3.423], [1.36, 5.314, 4.208], [3.254, 7.328, 4.077], [1.95, 0.728, 0.883], [4.478, 1.895, 4.849], [3.091, 5.86, 6.594], [0.191, 0.391, 9.952], [7.955, 9.11, 9.706], [6.682, 5.531, 3.325], [0.769, 10.054, 7.385], [1.664, 7.506, 8.701]], "Ti": [[6.174, 6.507, 9.017], [10.317, 6.687, 2.651], [5.843, 4.493, 6.279], [4.83, 11.264, 0.365], [9.823, 2.894, 10.795]]}}, "run_times": ["melt and quench on the learned potential PET-MAD-S 1.6 (with VASP's single points, to correct its pressure), 6 runs (97 to 103 atoms): 6,546 to 9,754 s each on 4 vCPUs (AMD EPYC).", "r²SCAN+rVV10 relaxation in VASP, 6 runs (97 to 103 atoms): 338 to 1,916 s each on 16 vCPUs (AMD EPYC, Intel Xeon).", "r²SCAN response to a field in VASP, 4 runs (97 to 103 atoms): 1,600 to 3,538 s each on 16 vCPUs (AMD EPYC, Intel Xeon).", "r²SCAN+rVV10 force constants in VASP, 4 runs (97 to 103 atoms): 842 to 1,169 s each on 16 vCPUs (AMD EPYC).", "r²SCAN+rVV10 elastic constants in VASP, 5 runs (97 to 103 atoms): 913 to 1,386 s each on 16 vCPUs (AMD EPYC, Intel Xeon).", "HSE06 levels in VASP, 4 runs (97 to 103 atoms): 236 to 263 s each on 16 vCPUs (AMD EPYC, Intel Xeon).", "r²SCAN optical spectrum in VASP, 4 runs (97 to 103 atoms): 531 to 3,849 s each on 16 vCPUs (AMD EPYC, Intel Xeon).", "r²SCAN response to a field in VASP (again, by damped steps, as the Born charges had missed their sum rule) (97 atoms): 1,914 s on 16 vCPUs (Intel Xeon).", "r²SCAN+rVV10 elastic constants in VASP, with no result: 1,666 s on 16 vCPUs (AMD EPYC).", "r²SCAN response to a field in VASP (again, by damped steps, as the Born charges had missed their sum rule), with no result: 5,177 s on 16 vCPUs (AMD EPYC)."]}